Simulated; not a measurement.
{"formula": "AgCuCo2F8", "space_group": "Cmmm", "property": "band gap", "method": {"name": "HSE06, without phonons or spin–orbit coupling", "program": "dft", "known_error": "In our tests on 44 magnetic insulators of 3d metals, HSE06 missed the measured gap, mostly an edge of absorption, by 0.7 eV on average, and was usually too wide."}, "notes": ["Those differ slightly, which adds to the error of any difference between the runs, and can by itself fail a check.", "HSE06 can hold up moments and open a false gap in a compound that is really a metal, as many with one d electron or a mixed valence are.", "The remaining notes are on the crystal's structure and ground state.", "r²SCAN+U can choose the wrong magnetic order, or give one to a crystal that really has none."], "caution": "Some of these results are doubtful; see the notes after them.", "values": {"band_gap_eV": 0.41, "gap_type": "direct", "valence_top_at": "Γ", "conduction_bottom_at": "Γ", "least_direct_gap_eV": 0.41, "sizes_of_the_largest_moments_within_atomic_spheres_μB": {"Co": 2.69, "Cu": 0.83, "Ag": 0.57, "F": 0.14}}, "structure": {"cell": {"a": 6.662, "b": 6.774, "c": 6.531}, "sites": [["Ag", "2a", 0, 0, 0], ["Cu", "2d", 0, 0, 0.5], ["Co", "4l", 0, 0.5, 0.2595], ["F", "4i", 0, 0.3204, 0], ["F", "4j", 0, 0.3066, 0.5], ["F", "8o", 0.2002, 0, 0.2867]], "relaxed_in": "r²SCAN+U (U = 2.3 eV on Co)", "starting_structure": "a calculated one from the Alexandria database"}, "ground_state": {"method": "r²SCAN+U", "program": "dft", "energy_above_hull_meV_per_atom": 33, "band_gap_eV": 0.0, "magnetic_order": "ferrimagnetic"}, "notes_on_the_results": {"notes": ["Both edges belong to the minority spin.", "The moments change markedly in HSE06: one on Ag is 0.57 μB and has turned over, against 0.38 μB in r²SCAN+U.", "HSE06's run for the gap ends with other moments than the ground state's: the net moment per formula unit goes from 4.00 to 6.00 μB.", "The remaining notes are on the crystal's structure and ground state.", "The ground state's Fermi level lies about 0.3 eV below a gap of about 0.3 eV, with 1 hole between them for every 12 atoms.", "The crystal comes out as a metal with its U, which suits insulators: a U favours moments, and an order of charges or orbitals that would open a gap can be missed."]}, "run_times": {"this_property": ["HSE06 single point with band energies, 2 runs (12 atoms, 108 k-points, spin-polarised): 60 s (bands at 9 k-points) and 68 s (bands at 4 k-points) on 16 vCPUs (AMD EPYC).", "PBEsol+U single point, 2 runs (12 atoms, 3×3×3 k-mesh, spin-polarised): 8 to 13 s each on 4 vCPUs (AMD EPYC).", "PBEsol+U search for the lowest filling of the orbitals (12 atoms, 3×3×3 k-mesh, spin-polarised, light settings): 53 s on 4 vCPUs (AMD EPYC).", "HSE06 single point with band energies (12 atoms, 108 k-points, bands at 9 k-points, spin-polarised): 4.9 min on 16 vCPUs (AMD EPYC).", "Together these used 2.0 vCPU-hours."]}}